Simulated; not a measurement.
{"formula": "Cs3ZnSn4", "space_group": "Pmmn", "property": "Bader charges", "method": {"name": "r²SCAN, with Bader's analysis of the density", "program": "our DFT code", "known_error": "In our tests on over 100 crystals, our DFT code's and VASP's mean charges of an element differed by 0.01 e in the median, and by about 0.3 e at most, in perchlorates, where our DFT code's match a calculation with all the electrons."}, "notes": ["A Bader charge is not an oxidation state: in a salt it's usually smaller, and in an alloy it also counts how the atoms share the space.", "Our own script averages the atoms' charges, and gives any maximum of the density on a bond between two like atoms of a non-metal or metalloid to those atoms.", "Electrons between the atoms, as in an electride, count as an atom's unless the density has a maximum there.", "The values leave out spin–orbit coupling."], "values": {"mean_charges_e": {"Cs": 0.71, "Zn": -0.17, "Sn": -0.49}, "mean_basin_volumes_Å3": {"Cs": 44.3, "Zn": 24.5, "Sn": 46.4}}, "structure": {"origin_choice": 2, "cell": {"a": 7.618, "b": 14.176, "c": 6.384}, "sites": [["Cs", "2a", 0.25, 0.25, 0.0537], ["Cs", "4e", 0.25, 0.0144, 0.6615], ["Zn", "2b", 0.25, 0.75, 0.8124], ["Sn", "4e", 0.25, 0.6365, 0.1569], ["Sn", "4f", 0.5469, 0.25, 0.5402]], "relaxed_in": "r²SCAN", "starting_structure": "a calculated one from the Alexandria database"}, "ground_state": {"method": "r²SCAN", "program": "our DFT code", "energy_above_hull_meV_per_atom": 24, "magnetic_order": "none"}, "run_times": {"this_property": ["Our DFT code, r²SCAN single point with Bader charges (16 atoms, 144 k-points): 26 s on 16 vCPUs (Intel Xeon)."]}}